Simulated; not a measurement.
{"formula": "Tl2CuGeBr5", "space_group": "Cmc2_1", "property": "orbital make-up of the electronic states", "method": {"name": "r²SCAN+rVV10, with Löwdin's projections of the states", "program": "our DFT code", "known_error": "In our tests on 61 crystals, our DFT code and VASP agreed within 0.05 eV on a centre and 1 point on a share nine times in ten, but another choice of orbitals often changes a share by 10 to 60% of itself, and typically moves a centre by 0.1 eV, or by 0.3 for an early metal's d and 0.7 for a metal's p."}, "notes": ["Our DFT code projects the states on free atoms' orbitals, made orthogonal by Löwdin's method, and our own script averages over energy, so counts and shares are approximate.", "A shell's centre is the mean energy of the middle 80% of its filled states, over all its element's atoms, and its marks are the means around their 10% and 90% points. Its count includes its share of the bonds, so a formally empty shell has one too.", "Energies are from the valence-band top, and states are counted down to −12 eV, or −17 for Tl 6s, Tl 6p, Ge 4s, Ge 4p and Br 4p. A shell may have gaps between its marks, so its centre is a mean and needn't be a level. Weight in a distant band can pull a mark far out, and the centre too.", "The shares of the highest filled and the lowest empty state are means over any states that are degenerate with them. Those within 0.3 eV can differ, since a flatter band nearby can outweigh that state.", "The rest of the states lies in shells that aren't named, such as most elements' outer s, or in no orbital, as between the atoms. Most metals' empty p shells aren't projected on, so their neighbours' counts and shares take in part of that weight.", "These states are calculated without spin–orbit coupling, which would split Br 4p and Tl 6p.", "The remaining notes are on the crystal's structure and ground state.", "r²SCAN binds monovalent Cu in halides too weakly against divalent Cu and the metal, by 0.3 to 0.5 eV for each Cu atom in our tests against measurement. So it makes the real CuCl, CuBr and CuI unstable, and halides with less Cu too stable.", "r²SCAN+rVV10 puts Cu's and Ag's filled d levels too high, so such a compound's gap is typically 1 to 2 eV too narrow, and can close."], "caution": "The crystal's structure or ground state is in some doubt; see the notes after the results.", "values": {"filled_shells": {"Tl 6s": {"electrons_per_atom": 1.9, "centre_eV": -4.8, "lower_mark_eV": -6.4, "upper_mark_eV": -1.9}, "Tl 6p": {"electrons_per_atom": 0.9, "centre_eV": null, "lower_mark_eV": null, "upper_mark_eV": -2.2}, "Cu 3d": {"electrons_per_atom": 9.9, "centre_eV": -0.81, "lower_mark_eV": -2.8, "upper_mark_eV": -0.3}, "Ge 4s": {"electrons_per_atom": 2.0, "centre_eV": -7.41, "lower_mark_eV": -10.0, "upper_mark_eV": -1.7}, "Ge 4p": {"electrons_per_atom": 1.6, "centre_eV": null, "lower_mark_eV": null, "upper_mark_eV": -3.2}, "Br 4p": {"electrons_per_atom": 5.3, "centre_eV": -3.49, "lower_mark_eV": -5.3, "upper_mark_eV": -1.7}}, "shares_within_0.3_eV_of_the_valence_band_top_percent": {"Cu 3d": 73, "Br 4p": 24, "the rest": 2}, "shares_within_0.3_eV_of_the_conduction_band_bottom_percent": {"Ge 4p": 60, "Tl 6p": 18, "Br 4p": 8, "Tl 6s": 1, "Cu 3d": 1, "the rest": 12}, "shares_of_the_highest_filled_state_percent": {"Cu 3d": 72, "Br 4p": 27, "the rest": 1}, "shares_of_the_lowest_empty_state_percent": {"Ge 4p": 59, "Tl 6p": 22, "Br 4p": 4, "Cu 3d": 1, "Tl 6s": 1, "the rest": 13}}, "structure": {"cell": {"a": 4.146, "b": 18.444, "c": 13.601}, "sites": [["Tl", "4a", 0, 0.1158, 0], ["Tl", "4a", 0, 0.1218, 0.3596], ["Cu", "4a", 0, 0.4527, 0.2743], ["Ge", "4a", 0, 0.1916, 0.6687], ["Br", "4a", 0, 0.0195, 0.6871], ["Br", "4a", 0, 0.3018, 0.0309], ["Br", "4a", 0, 0.316, 0.3152], ["Br", "4a", 0, 0.331, 0.6799], ["Br", "4a", 0, 0.4949, 0.9389]], "relaxed_in": "r²SCAN+rVV10", "starting_structure": "a calculated one from the Alexandria database"}, "ground_state": {"method": "r²SCAN+rVV10", "program": "our DFT code", "energy_above_hull_meV_per_atom": 23, "magnetic_order": "none"}, "notes_on_the_results": {"notes": ["Part of Tl 6p lies far down, among the s bands, which pull its lower mark down to −15.8 eV, and can pull its centre too, which comes out at −5.90 eV, so neither is given as a value.", "Part of Ge 4p lies far down, among the s bands, which pull its lower mark down to −14.4 eV, and can pull its centre too, which comes out at −5.36 eV, so neither is given as a value.", "The remaining notes are on the crystal's structure and ground state.", "The crystal's relaxation moved far from the starting structure."]}, "run_times": {"this_property": ["Our DFT code, r²SCAN+rVV10 single point with density of states (18 atoms, 108 k-points, 784-point k-mesh for the density of states): 3.2 min on 16 vCPUs (Intel Xeon)."]}}